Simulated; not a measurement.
{"formula": "Cs2Mg3SiAs4", "space_group": "C222", "property": "orbital make-up of the electronic states", "method": {"name": "r²SCAN+rVV10, with Löwdin's projections of the states", "program": "our DFT code", "known_error": "In our tests on 61 crystals, our DFT code and VASP agreed within 0.05 eV on a centre and 1 point on a share nine times in ten, but another choice of orbitals often changes a share by 10 to 60% of itself, and typically moves a centre by 0.1 eV, or by 0.3 for an early metal's d and 0.7 for a metal's p."}, "notes": ["Our DFT code projects the states on free atoms' orbitals, made orthogonal by Löwdin's method, and our own script averages over energy, so counts and shares are approximate.", "A shell's centre is the mean energy of the middle 80% of its filled states, over all its element's atoms, and its marks are the means around their 10% and 90% points. Its count includes its share of the bonds, so a formally empty shell has one too.", "Energies are from the valence-band top, and states are counted down to −17 eV. A shell may have gaps between its marks, so its centre is a mean and needn't be a level. Weight in a distant band can pull a mark far out, and the centre too.", "The shares of the highest filled and the lowest empty state are means over any states that are degenerate with them. Those within 0.3 eV can differ, since a flatter band nearby can outweigh that state.", "The empty d shell of Cs isn't projected on, so the other atoms' shares take in part of that weight.", "These states are calculated without spin–orbit coupling, which would split Cs 5p.", "The remaining notes are on the crystal's structure and ground state.", "The gap in r²SCAN+rVV10 is typically 20 to 30% too narrow, by our tests."], "caution": "Some of these results are doubtful; see the notes after them.", "structure": {"cell": {"a": 6.118, "b": 14.955, "c": 6.108}, "sites": [["Cs", "4k", 0.25, 0.25, 0.2446], ["Mg", "2a", 0, 0, 0], ["Mg", "2b", 0, 0.5, 0], ["Mg", "2c", 0.5, 0, 0.5], ["Si", "2d", 0, 0, 0.5], ["As", "8l", 0.2269, 0.0967, 0.7265]], "relaxed_in": "r²SCAN+rVV10", "starting_structure": "a calculated one, made by putting other elements into a structure from the Materials Project or the Crystallography Open Database and relaxing it with the learned potential PET-OMat"}, "values": {"filled_shells": {"Cs 5p": {"electrons_per_atom": 6.0, "centre_eV": -8.76, "lower_mark_eV": -9.1, "upper_mark_eV": -8.5}, "Si 3p": {"electrons_per_atom": 2.5, "centre_eV": null, "lower_mark_eV": null, "upper_mark_eV": -2.1}, "As 4s": {"electrons_per_atom": 1.7, "centre_eV": -9.86, "lower_mark_eV": -11.5, "upper_mark_eV": -4.9}, "As 4p": {"electrons_per_atom": 4.5, "centre_eV": -1.74, "lower_mark_eV": -4.2, "upper_mark_eV": -0.4}}, "shares_within_0.3_eV_of_the_valence_band_top_percent": {"As 4p": 95, "the rest": 4}, "shares_within_0.3_eV_of_the_conduction_band_bottom_percent": {"As 4p": 26, "Si 3p": 6, "As 4s": 4, "the rest": 65}, "shares_of_the_highest_filled_state_percent": {"As 4p": 96, "As 4s": 1, "the rest": 2}, "shares_of_the_lowest_empty_state_percent": {"As 4p": 21, "As 4s": 10, "the rest": 70}}, "ground_state": {"method": "r²SCAN+rVV10", "program": "our DFT code", "energy_above_hull_meV_per_atom": 0, "magnetic_order": "none"}, "notes_on_the_results": {"notes": ["Part of Si 3p lies far down, among the s bands, which pull its lower mark down to −10.3 eV, and can pull its centre too, which comes out at −4.83 eV, so neither is given as a value.", "The highest energy at which Cs 5p holds most of the states is −8.48 eV, and the next band begins 2.00 eV above that.", "The rest of the states lies in shells that aren't named, such as most elements' outer s, or in no orbital, as between the atoms. At the conduction-band bottom it is so large that the named shells are a poor description. Most metals' empty p shells aren't projected on, so their neighbours' counts and shares take in part of that weight."]}, "run_times": {"this_property": ["Our DFT code, r²SCAN+rVV10 single point with density of states (10 atoms, 100 k-points, 900-point k-mesh for the density of states): 32 s on 16 vCPUs (AMD EPYC)."]}}